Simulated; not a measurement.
{"formula": "LiInS2", "space_group": "Pna2_1", "property": "piezoelectric response", "method": {"name": "r²SCAN, from the Berry phases and stresses of strained cells, the Born charges and the vibrations at Γ, at 0 K", "program": "dft", "known_error": "In our tests of r²SCAN on three crystals like wurtzite, d₃₃ was 2 to 20% from the measured one, and a soft crystal's coefficients, or those whose electrons' and atoms' parts largely cancel, can be much further off."}, "notes": ["The coefficients are the independent ones of one domain, in Voigt's notation, with x along a and y in the plane of a and b. e is for a held strain, and d for a free crystal. Both change sign in the inverted crystal.", "The remaining notes are on the crystal's structure and ground state.", "The gap in r²SCAN is typically 20 to 30% too narrow, by our tests."], "values": {"largest_longitudinal_e_C_per_m2": 0.37, "largest_longitudinal_d_pC_per_N": 7.8, "largest_shear_d_pC_per_N": 11.9, "size_of_hydrostatic_d_pC_per_N": 0.4, "largest_longitudinal_g_mV_m_per_N": 105, "largest_thickness_coupling_k2_percent": 2.6, "largest_shear_thickness_coupling_k2_percent": 4.2, "largest_clamped_film_e31f_C_per_m2": 0.33, "largest_harvesting_figure_GPa": 1.5, "e_C_per_m2": {"e15": -0.17, "e24": -0.14, "e31": -0.17, "e32": -0.21, "e33": 0.37}, "d_pC_per_N": {"d15": -11.7, "d24": -8.2, "d31": -2.9, "d32": -5.3, "d33": 7.8}, "elastic_constants_GPa": {"C11": 68.0, "C12": 31.1, "C13": 24.7, "C22": 58.4, "C23": 24.0, "C33": 73.2, "C44": 16.7, "C55": 14.9, "C66": 18.0}}, "structure": {"cell": {"a": 6.934, "b": 8.095, "c": 6.527}, "sites": [["Li", "4a", 0.0852, 0.1242, 0], ["In", "4a", 0.0812, 0.6256, 0.0019], ["S", "4a", 0.081, 0.6279, 0.3818], ["S", "4a", 0.083, 0.1231, 0.3751]], "relaxed_in": "r²SCAN", "starting_structure": "a measured one from the Crystallography Open Database"}, "measured": ["The measured piezoelectric coefficient d₃₃ is 7.5 pC/N, from 293 to 328 K, by optical interferometry, on a single crystal (Fossier et al., arXiv:physics/0307082, 2003)."], "ground_state": {"method": "r²SCAN", "program": "dft", "energy_above_hull_meV_per_atom": 0, "magnetic_order": "none"}, "notes_on_the_results": {"notes": ["The longitudinal e is largest in size along c, at +0.37 C/m². Of that, −0.50 comes from the electrons with the atoms held, and +0.87 from the atoms' shifts.", "A plate's most nearly longitudinal thickness vibration has a coupling k² of up to 2.6%, with the plate's normal along c. Along it, the static permittivity with the cell held is 7.9, and the stiffness against stretching is 73 GPa. A shear thickness vibration's k² is up to 4.2%, with the normal along (x, y, z) = (0.00, 0.56, 0.83). Its motion is along (x, y, z) = (0.00, 0.89, −0.46), with an e of 0.24 C/m² in size and a stiffness at zero field of 19.8 GPa. The static permittivity along that normal is 7.6.", "In a film that its substrate holds in the plane, the transverse coefficient e₃₁,f, which is the charge on its faces for a stretch in the plane, is up to 0.33 C/m² in size, with the film's normal along c. With that normal, e₃₁,f is −0.33 C/m² for a stretch along (x, y, z) = (0.00, 1.00, 0.00), against −0.30 for one across that. Of the −0.33, +0.44 comes from the electrons with the atoms held, and −0.77 from the atoms' shifts, to which the vibration at 318 cm⁻¹ (78% S and 13% In, by kinetic energy) gives −0.39. The harvesting figure e₃₁,f²/ε is up to 1.5 GPa, with the normal along c, where the film's relative permittivity is 8.1.", "In size, the largest longitudinal d is 7.8 pC/N, along c. The largest voltage coefficient g of a plate with electrodes on its faces, which is d over the free crystal's permittivity, both along its normal, is 105 mV m/N, along c. The largest shear coefficient of any cut is 11.9 pC/N in size, with the field along (x, y, z) = (0.00, 0.52, 0.85), and the shear in a plane that contains the field. The hydrostatic coefficient, which is the polarisation that an equal pressure on all sides gives, is 0.4 pC/N in size. For a field along the polar axis, in whichever sense gives the larger result, the least of the three principal strain coefficients is −5.3 pC/N."]}, "run_times": {"this_property": ["r²SCAN DFPT Γ-point phonons, permittivity and Born charges with their ground state (16 atoms, 48 k-points, further k-points of its own for the field's response): 43 s on 16 vCPUs (AMD EPYC).", "r²SCAN single point with Berry-phase polarisation, 7 runs (16 atoms, 48 k-points): 35 s to 2.6 min each on 4 vCPUs, summing to 7.7 min.", "Together these used 42 vCPU-minutes."]}}